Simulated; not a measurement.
{"material": "amorphous Ge₆Se₉₄", "family": "selector and phase-change alloys", "design": {"base": "Se", "second": "Ge", "second_percent": 6, "third": null, "third_percent": 0, "fourth": null, "fourth_percent": 0}, "nominal_atomic_percent": {"Ge": 6.0, "Se": 94.0}, "method": "A learned potential (a NEP) cooled 6 melts of about 100 atoms (starting temperature 1200 K) at 0.7 K/ps, under 0.3 GPa, and another, PET-MAD, annealed them. r²SCAN+rVV10 then relaxed each glass's atoms and volume at 0 K. The melts were cooled under a load, which was chosen to bring six trial glasses near their measured densities. So fast a quench leaves more disorder than a real glass has, and the composition may really crystallise or unmix. VASP then calculated the cells in r²SCAN+rVV10 at one k-point, without spin. A learned potential proposes how the ions follow a strain or a field, and directions in which it slides are pinned. That can leave one cell's modulus a fifth too high. The moduli are Voigt's averages, an upper bound. Neighbours are counted within 0.4 Å of the sum of their covalent radii but not across four-membered rings, and their means are over the atoms. The mean bond length averages each kind of bond's median. The formation energy is from the elements' crystals and molecules, with no correction. The electrons' responses are plain r²SCAN's. The spectrum is of independent electrons on a finer mesh, with the empty bands raised by HSE06's shift. Tauc's line is fitted where α is 100,000 to 400,000 per cm. The index is at 1550 nm, from that spectrum alone. The index leaves out the defects' absorption, below the Tauc gap or under 0.25 eV in r²SCAN. A nearly gapless cell's index can be a fifth from the others'.", "check_against_measurements": {"summary": "Against measurements on chalcogenide films and glasses, this method's mean error, and its root-mean-square error in a change, were: density 3% low and 4% (32 cases, and 1 with no value); Young's modulus 14% low and 20% (32 cases); index 7% high and 11% (18 cases); dielectric constant κ 4% high and 24% (8 cases, and 2 with no value); Tauc gap 22% low and 29% (27 cases). Over amorphous materials of all sorts, they were 1% high and 2% for 50 bond lengths, and 1% high and 13% for 53 coordination numbers. Between like materials the Tauc gap did no better than predicting no change. There were too few cases to judge dielectric constant κ. No formation energy or thermal conductivity was compared.", "properties": {"density": {"bar": "met", "least_change_taken_as_resolved": "10%"}, "Young's modulus": {"bar": "missed, with an error in a change of 20%, against a bar of 13% and 44% for predicting no change", "least_change_taken_as_resolved": "22%"}, "refractive index": {"bar": "missed, with an error in a change of 11%, against a bar of 3.5% and 22% for predicting no change", "least_change_taken_as_resolved": "13%"}, "mean bond length": {"bar": "missed, with an error in a change of 2.7% among films, against a bar of 2% and 22% for predicting no change", "least_change_taken_as_resolved": "4%"}, "mean coordination number": {"bar": "missed, with an error in a change of 13% (15% among films), against a bar of 10% and 69% for predicting no change", "least_change_taken_as_resolved": "17%"}}, "failed": {"Tauc gap, between like materials": "an error in a change of 29%, against a bar of 9% and 24% for predicting no change"}}, "remarks": ["Tauc's line is fitted to the cells' mean r²SCAN spectrum of independent electrons, raised by that much, where α is 100,000 to 400,000 cm⁻¹."], "density_g_per_cm3": {"mean": 4.157, "standard_error": 0.016, "cells": 6}, "youngs_modulus_gpa": {"mean": 11.264, "standard_error": 0.4, "cells": 6}, "refractive_index": {"mean": 2.602, "standard_error": 0.02, "cells": 4}, "static_dielectric_constant": {"mean": 7.756, "standard_error": 0.188, "cells": 2}, "tauc_gap_ev": {"mean": 1.505, "standard_error": 0.035, "cells": 4}, "mean_coordination": {"mean": 2.123, "standard_error": 0.003, "cells": 6}, "mean_bond_length_angstrom": {"mean": 2.365, "standard_error": 0.001, "cells": 6}, "formation_energy_ev_per_atom": {"mean": 0.043, "standard_error": 0.003, "cells": 6}, "neighbours": {"Ge": {"Se": {"number": 4.0, "median_distance_angstrom": 2.389}}, "Se": {"Ge": {"number": 0.255, "median_distance_angstrom": 2.389}, "Se": {"number": 1.748, "median_distance_angstrom": 2.357}}}, "spectrum": {"note": "Near and below the gap it includes the defect states that so fast a quench leaves.", "photon_energy_ev": [0.5, 1.0, 1.5, 2.0, 2.5, 3.0, 3.5, 4.0, 4.5], "epsilon_2": [0.0, 1.126, 0.336, 1.129, 4.493, 6.464, 7.556, 7.729, 6.805]}, "notes_on_the_results": {"remarks": ["Cell 2 gave no response to a field. Its gap in r²SCAN is under 0.25 eV, which is too narrow for a finite field.", "Cell 4 gave no response to a field. Its gap in r²SCAN is under 0.25 eV, which is too narrow for a finite field.", "HSE06's highest filled and lowest empty levels at Γ, which may be a defect's, lie 1.91, 0.02, 1.96, 0.26 eV apart in the cells. It puts the six levels on each side of the gap 0.57 eV further apart, on average, than r²SCAN does.", "The cells' own indices are 2.571, 2.577, 2.602, 2.658, and those cells' mean density is 4.173 g/cm³."]}, "run_times": ["melt and quench on a learned NEP in LAMMPS, and an anneal on PET-MAD-S 1.6, 6 runs (100 atoms): 904 to 954 s each on 4 vCPUs (AMD EPYC).", "r²SCAN+rVV10 relaxation in VASP, 6 runs (100 atoms): 637 to 1,082 s each on 16 vCPUs (AMD EPYC, Intel Xeon).", "r²SCAN response to a field in VASP, 2 runs (100 atoms): 2,117 to 2,390 s each on 16 vCPUs (AMD EPYC).", "r²SCAN+rVV10 force constants in VASP, 2 runs (100 atoms): 416 to 442 s each on 16 vCPUs (Intel Xeon).", "r²SCAN+rVV10 elastic constants in VASP, 6 runs (100 atoms): 895 to 1,852 s each on 16 vCPUs (AMD EPYC, Intel Xeon).", "HSE06 levels in VASP, 4 runs (100 atoms): 162 to 1,899 s each on 16 vCPUs (AMD EPYC, Intel Xeon).", "r²SCAN optical spectrum in VASP, 4 runs (100 atoms): 315 to 759 s each on 16 vCPUs (AMD EPYC, Intel Xeon).", "r²SCAN response to a field in VASP, with no result, 2 runs: 88 to 89 s each on 16 vCPUs (Intel Xeon)."]}